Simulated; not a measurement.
{"formula": "RbTl3Cr2Cl9", "space_group": "P-3m1", "property": "refractive index and optical absorption", "method": {"name": "r²SCAN+U+rVV10 by independent particles, moved to HSE06's gap, without excitons, local fields, phonons or spin–orbit coupling", "program": "dft", "known_error": "We have no test on magnets, and in our tests on 54 other crystals with direct gaps over 1.2 eV, it missed the refractive index measured below the gap by 3% on average."}, "notes": ["In a magnet one shift for all transitions is crude, and those within an ion's own shell, which colour many such crystals, are missing. Its magnetic order, with its orbitals, has less symmetry than the given structure, and so adds to any difference between polarisations. Domains, or warmth, would average that part out. If p, d or f levels of Tl form a band edge, spin–orbit coupling mixes them, which can brighten a weak or forbidden transition, though not one that parity forbids, and can shrink the spread between polarisations.", "HSE06 can hold up moments and open a false gap in a compound that is really a metal, as many with one d electron or a mixed valence are.", "The onsets share the error of HSE06's gap. In our tests on 44 magnetic insulators of 3d metals, HSE06 missed the measured gap, mostly an edge of absorption, by 0.7 eV on average, and was usually too wide.", "The remaining notes are on the crystal's structure and ground state.", "In our tests on five chlorides and bromides, the gap in r²SCAN with a U was up to 1.5 eV too narrow.", "r²SCAN+U+rVV10 can choose the wrong magnetic order, or give one to a crystal that really has none."], "caution": "Some of these results are doubtful; see the notes after them.", "values": {"refractive_index_at_long_wavelengths": 2.63, "electronic_permittivity": 6.92, "refractive_index_at_589_nm": 1.76, "refractive_index_at_589_nm_by_polarisation": {"across c": 1.79, "along c": 1.69}, "birefringence_at_long_wavelengths": 1.375, "birefringence_at_589_nm": 0.58, "abbe_number": null, "onset_of_direct_absorption_at_1_per_μm_eV": 0.52, "onset_above_band_gap_eV": 0.02, "onset_of_direct_absorption_at_10_per_μm_eV": 0.64, "direct_absorption_at_589_nm_per_μm": 0.13, "efficiency_of_an_ideal_solar_cell_0.5_μm_thick_by_direct_absorption_percent": 12.5}, "structure": {"cell": {"a": 6.937, "c": 10.396}, "sites": [["Rb", "1a", 0, 0, 0], ["Tl", "1b", 0, 0, 0.5], ["Tl", "2d", "1/3", "2/3", 0.2533], ["Cr", "2d", "1/3", "2/3", 0.6449], ["Cl", "3f", 0.5, 0, 0.5], ["Cl", "6i", 0.1694, 0.8306, 0.766]], "relaxed_in": "r²SCAN+U+rVV10 (U = 1 eV on Cr)", "starting_structure": "a calculated one from the Alexandria database"}, "ground_state": {"method": "r²SCAN+U+rVV10", "program": "dft", "energy_above_hull_meV_per_atom": 65, "magnetic_order": "ferromagnetic", "kind_of_order_is_decided_in_this_method": false}, "notes_on_the_results": {"notes": ["Every transition is moved up by 0.21 eV, which makes the least direct gap 0.50 eV, as in HSE06. That is also its band gap.", "The transition across r²SCAN+U+rVV10's least direct gap, at L, is weak: its Kane energy 2|p|²/m is 0.47 eV, as a mean over polarisations (0.60 across c and 0.21 along c). No transition at that point up to 3.0 eV higher has a mean Kane energy of 1 eV.", "Some polarisation reaches 1 per μm at 0.50 eV, and at 0.71 eV all of them do, a spread of 0.21 eV. By axis, it is first reached at 0.52 eV across c and 0.55 eV along c.", "Up to 7 eV, the mean ε₂, smoothed by 0.1 eV, has peaks of 8.5 at 0.7 eV, 2.3 at 1.3 eV, 0.63 at 3.5 eV and 5.8 at 6.0 eV.", "Light of 589 nm lies above the direct gap, so the index there is the real part of a complex one, which we haven't tested and which can change fast with the wavelength. The mean index rises by 0.2591 from 656 to 486 nm, for an Abbe number of 3.0, which doesn't count, since the crystal absorbs at or near those wavelengths.", "Sunlight (AM1.5G) offers 66.7 mA/cm² above the band gap of 0.50 eV, of which a film 500 nm thick on a mirror, with no reflection at its front, absorbs 57.1. With only the radiative loss of a perfect absorber with that gap, a film's efficiency would be 12.5%.", "The order of its spins splits polarisations that the given structure makes alike, so the spread of the onsets is unsure, and the birefringence may owe something to that order.", "Where absorption is strong near so narrow a direct gap, a small error in that gap changes the index greatly, even at long wavelengths. So the index, the permittivity and any birefringence may be far off.", "The remaining notes are on the crystal's structure and ground state.", "The magnetic order is undecided, since the lowest states are too close to rank with confidence.", "In its magnetic order, a distortion strains the crystal by up to 1.1% and shifts atoms by up to 0.06 Å, which is averaged out in the structure that is given."]}, "run_times": {"this_property": ["HSE06 single point with band energies, 2 runs (15 atoms, 18 k-points, spin-polarised): 57 s (bands at 7 k-points) and 64 s (bands at 5 k-points) on 16 vCPUs (Intel Xeon).", "PBEsol+U single point (15 atoms, 9 k-points, spin-polarised): 12 s on 4 vCPUs (Intel Xeon).", "HSE06 single point (15 atoms, 18 k-points, spin-polarised): 40 s on 16 vCPUs (Intel Xeon).", "r²SCAN+U+rVV10 single point with independent-particle optics (15 atoms, 96 k-points, 24-point k-mesh for the optics, 160 bands, k·p interpolation between the k-points, spin-polarised): 73 s on 16 vCPUs (Intel Xeon).", "r²SCAN+U+rVV10 single point with independent-particle optics (15 atoms, 96 k-points, 1 k-point for the optics, 30 empty bands, spin-polarised): 76 s on 16 vCPUs (Intel Xeon).", "Together these used 83 vCPU-minutes."]}}